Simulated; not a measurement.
{"formula": "K2YInCl6", "space_group": "R3", "property": "band gap under pressure", "method": {"name": "r²SCAN+rVV10, from cells of slightly less and more volume with the shape and atoms relaxed, at 0 K", "program": "dft", "known_error": "In our tests of r²SCAN on nine mostly stiff crystals without moments, the gap's dE/d ln V was on average 1.0 eV from the measured one and its dE/dP 7 meV per GPa, though a soft crystal's error per GPa can be many times that."}, "notes": ["The remaining notes are on the crystal's structure and ground state.", "The gap of a halide in r²SCAN+rVV10 is typically 25 to 35% too narrow, by our tests."], "values": {"gap_slope_with_pressure_meV_per_GPa": null, "gap_slope_with_log_volume_eV": null, "least_direct_gap_slope_with_log_volume_eV": 5.5, "hydrostatic_bulk_modulus_GPa": 14.0}, "structure": {"cell": {"a": 7.656, "c": 19.005}, "sites": [["K", "3a", 0, 0, 0], ["K", "3a", 0, 0, 0.4847], ["Y", "3a", 0, 0, 0.6996], ["In", "3a", 0, 0, 0.2119], ["Cl", "9b", 0.0214, 0.3988, 0.439], ["Cl", "9b", 0.0683, 0.6805, 0.2795]], "relaxed_in": "r²SCAN+rVV10", "starting_structure": "a calculated one from the Alexandria database"}, "ground_state": {"method": "r²SCAN+rVV10", "program": "dft", "energy_above_hull_meV_per_atom": 66, "band_gap_eV": 3.85, "magnetic_order": "none"}, "notes_on_the_results": {"notes": ["With 2% less and more volume (steps of 0.02 in ln V), and the shape and atoms relaxed, the pressure changes by +0.27 and −0.29 GPa, which is a bulk modulus of 14.0 GPa. Each 1% of volume changes a by −0.05% and c by 1.11%.", "The r²SCAN+rVV10 gap changes by −106 meV when squeezed and by +82 meV when stretched. Those make no single slope, as the bottom of the conduction bands moves to another k-point when stretched. The squeezed side alone gives a dE/d ln V of 5.30 eV and the stretched side 4.12, and neither counts as a result.", "The least direct gap changes by −106 meV when squeezed and by +114 meV when stretched, so its dE/d ln V is 5.50 eV and its dE/dP is −393.1 meV per GPa."]}, "run_times": {"this_property": ["r²SCAN+rVV10 relaxation in a fixed cell, 7 runs (10 atoms, 5×5×5 k-mesh): from 6 s (3 steps) to 8 s (4 steps) on 16 vCPUs (AMD EPYC), summing to 49 s.", "r²SCAN+rVV10 single point with band energies, 3 runs (10 atoms, 3×3×3 k-mesh): from 6 s (bands at 15 k-points) to 7 s (bands at 16 k-points) on 4 vCPUs (AMD EPYC), summing to 19 s.", "Together these used 14 vCPU-minutes."]}}